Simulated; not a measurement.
{"formula": "InAl2Sb3", "space_group": "Cc", "property": "point defect", "of": {"defect": "Sb on In's site"}, "method": {"name": "DD-RSH-CAM supercell at one k-point, with the atoms held where r²SCAN+rVV10 left them after a search in PBEsol, and corrected for its size", "program": "Our DFT code for the hybrid's energies, with VASP 6.6.1 for the search and the defect's orbitals, our DFT code for the band gap and the permittivities, and pydefect 0.10.1 for the correction", "known_error": "This sort of defect wasn't checked systematically, but donors' levels deeper than 0.1 eV were 0.4 eV from measured ones on average, and anion vacancies' 0.2 eV. Those checks against measurement, and any on this hybrid's levels in the notes, took its energies from VASP, and weren't repeated with our DFT code's, which are used here."}, "notes": ["Charges from +2 to 0 were calculated, in a supercell of 48 atoms whose images lie 11.7 Å apart. There, at one mean-value k-point, away from Γ, VASP relaxed eleven defect structures with PBEsol, and then, with r²SCAN+rVV10, the best at each charge that the defect held. A relaxation stops, often at its first step in the second functional, once it is predicted to gain under 4 meV more in the first or 8 meV in the second, and that gain is counted. One that runs out of steps may have up to 50 meV left. The size correction (after Kumagai and Oba) uses a static permittivity of 12.8 to 12.9 by axis.", "Only the nearest neighbours are listed, so longer bonds may be left out.", "The remaining notes are on the crystal's structure and ground state.", "The gap in r²SCAN+rVV10 is typically 20 to 30% too narrow, by our tests.", "With spin–orbit coupling a gap in r²SCAN+rVV10 is usually too narrow, so it needn't be nearer the real one than the gap without."], "caution": "Some of these results are doubtful; see the notes after them.", "structure": {"cell": {"a": 7.675, "b": 13.308, "c": 7.675, "beta": 109.31}, "sites": [["In", "4a", 0, 0.0856, 0], ["Al", "4a", 0.0003, 0.253, 0.5006], ["Al", "4a", 0.0006, 0.4171, 1.0001], ["Sb", "4a", 0.1111, 0.4177, 0.3686], ["Sb", "4a", 0.1311, 0.2583, 0.8701], ["Sb", "4a", 0.1344, 0.0909, 0.3869]], "relaxed_in": "r²SCAN+rVV10", "starting_structure": "a calculated one from the Alexandria database"}, "values": {"host_band_gap_eV": 1.66, "stable_charges": [2, 1, 0], "further_charges_may_be_stable": true, "transition_levels": [{"charges": "+2/+1", "above_valence_band_eV": 0.48, "below_conduction_band_eV": 1.19}, {"charges": "+1/0", "above_valence_band_eV": 0.81, "below_conduction_band_eV": 0.85}]}, "ground_state": {"method": "r²SCAN+rVV10", "program": "our DFT code", "energy_above_hull_meV_per_atom": 1, "magnetic_order": "none"}, "notes_on_the_results": {"notes": ["VASP then ran DD-RSH-CAM on three of the defect's structures and on the perfect cell, with the atoms held. Those are the states that were stable in r²SCAN or might become so, and the hybrid hasn't tested any other charge. The valence-band top is the perfect cell's highest level, moved by r²SCAN's step from its k-point to the true top, and the gap of 1.7 eV is DD-RSH-CAM's by our DFT code. These values leave out spin–orbit coupling, which narrows the ground state's gap by 0.21 eV. DD-RSH-CAM's share of exact exchange falls from 100% at short range to 9% at long range, which is the inverse of the crystal's electronic permittivity, and is half way between at 0.4 Å. Our DFT code then ran each of VASP's DD-RSH-CAM supercells again, with its own PAW files, starting from VASP's spins, and sought no other spin. The hybrid's energies and forces, the potentials for its size corrections and the perfect cell's levels are all our DFT code's. VASP's runs give only the shapes and heights of the defect's orbitals, which decide whether a state counts, and the atoms' shares of the spin.", "As the Fermi level rises through the gap, the defect's charge goes from +2 to +1, then 0. (+2/+1) lies 0.48 eV above the valence-band top and 1.19 eV below the conduction-band bottom. (+1/0) lies 0.81 eV above the valence-band top and 0.85 eV below the conduction-band bottom. No negative state was found to be stable in the gap.", "Counting from the valence-band top, the study from r²SCAN+rVV10's energies, in HSE06's gap of 1.6 eV, has (+2/+1) at 0.37 eV; (+1/0) at 0.75 eV. That puts (+2/+1) 1.25 eV and (+1/0) 0.87 eV below HSE06's conduction-band bottom.", "At a charge of +2, it has 4 Sb at 2.84 to 2.88 Å, where In had 4 Sb at 2.81 Å. At a charge of +1, with one unpaired electron and 83% of the atoms' spin on five Sb, it has 4 Sb at 2.88 to 2.95 Å, where In had 4 Sb at 2.81 Å. At a charge of 0, it has 4 Sb at 2.92 to 3.02 Å, where In had 4 Sb at 2.81 Å.", "No run was made at a negative charge, since the search stops where PBEsol shows no level of the defect's own for more electrons, so such a state isn't ruled out."]}, "run_times": {"this_property": ["Our DFT code, r²SCAN DFPT permittivity and Born charges with their ground state (12 atoms, 4×4×4 k-mesh, 6×6×6 k-mesh for the density and further k-points of its own for the field's response): 3.2 min on 16 vCPUs (AMD EPYC).", "Our DFT code, RPA@r²SCAN dielectric matrix at one q-point with its ground state (12 atoms, 1 k-point, 1,543 empty bands, 150 eV screening cutoff): 36 s on 16 vCPUs (AMD EPYC).", "Our DFT code, DD-RSH-CAM single point (12 atoms, 36 k-points): 2.7 min on 16 vCPUs (AMD EPYC).", "Our DFT code, DD-RSH-CAM's screened stand-in single point with band energies (12 atoms, 36 k-points, bands at 2 k-points): 3.0 min on 16 vCPUs (AMD EPYC).", "Our DFT code, r²SCAN single point, 2 runs (12 atoms): 11 s (3×3×3 k-mesh) and 29 s (5×5×5 k-mesh) on 4 vCPUs (AMD EPYC).", "Our DFT code, r²SCAN single point with band energies (12 atoms, 3×3×3 k-mesh, bands at 72 k-points): 20 s on 16 vCPUs (AMD EPYC).", "Our DFT code, r²SCAN single point with band energies, 3 runs (12 atoms): from 13 s (3×3×3 k-mesh, bands at 8 k-points) to 20 s (4×4×4 k-mesh, bands at 4 k-points) on 4 vCPUs (AMD EPYC), summing to 53 s.", "Our DFT code, HSE06 single point with band energies (12 atoms, 36 k-points, bands at 2 k-points): 2.5 min on 16 vCPUs (AMD EPYC).", "Our DFT code, r²SCAN DFPT Γ-point phonons, permittivity and Born charges with their ground state (12 atoms, 4×4×4 k-mesh, 6×6×6 k-mesh for the density and further k-points of its own for the field's response): 7.3 min on 16 vCPUs (AMD EPYC).", "pydefect, finite-size charge corrections, 12 runs: 2 to 4 s each on 4 vCPUs (AMD EPYC), summing to 29 s.", "Our DFT code, DD-RSH-CAM single point of a supercell, 4 runs (48 atoms, 1 k-point): from 85 s to 7.0 min (spin-polarised) on 4 vCPUs (Intel Xeon), summing to 12 min.", "Its runs, timed or not, include those on the perfect crystal, and the semilocal search for the defect's structures."]}}